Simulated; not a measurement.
{"formula": "Ni3Rh7", "space_group": "P-1", "property": "relaxed structure and formation energy", "method": {"name": "r²SCAN", "program": "dft", "known_error": "On magnetic metals in our tests, it missed measured formation enthalpies by 0.08 eV per atom and volumes by 2% on average. Its competing phases and elements may have used any of our builds. Put on one zero, their energies agreed within 0.13 meV per atom in nine of ten, but about one magnetic run in fifty ended in another state."}, "notes": ["A learned potential took the relaxation's first steps, and DFT finished it. No distortion of lower symmetry was looked for, except any that an order of spins or orbitals brings, so the crystal may be unstable against one.", "The hull is built from a list of measured and predicted phases of these elements, in the same method. Most of those were relaxed by a learned potential and then loosely by DFT, which in a few left the potential's cell as it was.", "In our tests the cohesive energies of 22 transition metals missed by 0.4 eV per atom on average, and a compound carries its elements' errors in proportion.", "The states at the Fermi level are averaged over about 0.1 eV.", "A label such as Ni1 counts that element's sites, in the structure's order.", "The formation energy is relative to ferromagnetic fcc Ni and fcc Rh.", "Our list of phases has no other structure of this formula, so none was compared.", "The calculation leaves out spin–orbit coupling, which is strong on Rh, and can change or remove the moments, and with them the order and any gap.", "r²SCAN can give a metal moments that are too large, or that the real one lacks, and can choose the wrong order."], "caution": "Some of these results are doubtful; see the notes after them.", "structure": {"cell": {"a": 4.558, "b": 7.008, "c": 8.739, "alpha": 106.85, "beta": 100.22, "gamma": 96.13}, "sites": [["Ni", "2i", 0.0235, 0.0968, 0.2725], ["Ni", "2i", 0.0748, 0.3023, 0.8273], ["Ni", "2i", 0.173, 0.699, 0.9255], ["Rh", "2i", 0.1203, 0.4957, 0.3701], ["Rh", "2i", 0.2212, 0.8999, 0.4727], ["Rh", "2i", 0.2688, 0.0977, 0.0213], ["Rh", "2i", 0.3237, 0.2998, 0.5755], ["Rh", "2i", 0.3706, 0.4976, 0.1205], ["Rh", "2i", 0.426, 0.7045, 0.6797], ["Rh", "2i", 0.4718, 0.8968, 0.2219]], "relaxed_in": "r²SCAN", "before_relaxation": {"source": "a calculated one from the Alexandria database", "space_group": "P-1", "cell": {"a": 4.586, "b": 7.101, "c": 8.833, "alpha": 106.8, "beta": 100.68, "gamma": 95.89}, "sites": [["Ni", "2i", 0.0222, 0.0973, 0.2723], ["Ni", "2i", 0.076, 0.3025, 0.8266], ["Ni", "2i", 0.1746, 0.7011, 0.9253], ["Rh", "2i", 0.1184, 0.4959, 0.369], ["Rh", "2i", 0.2199, 0.8993, 0.4719], ["Rh", "2i", 0.2686, 0.099, 0.0208], ["Rh", "2i", 0.3246, 0.2996, 0.5741], ["Rh", "2i", 0.371, 0.4973, 0.1203], ["Rh", "2i", 0.4272, 0.7047, 0.6786], ["Rh", "2i", 0.4706, 0.8959, 0.2214]]}}, "values": {"formation_energy_eV_per_atom": 0.036, "energy_above_hull_meV_per_atom": 37, "cohesive_energy_eV_per_atom": 5.17, "band_gap_eV": 0.0, "states_at_fermi_level_per_eV_per_atom": 1.24, "unenhanced_sommerfeld_coefficient_mJ_per_K2_per_mol_of_atoms": 2.92, "density_g_per_cm3": 11.49, "volume_Å3_per_atom": 12.96, "magnetic_order": "antiferromagnetic", "kind_of_order_is_decided_in_this_method": false, "net_moment_μB_per_formula_unit": 0.0, "dimensions_of_bonding": 3, "is_polar": false, "nearest_neighbours_Å": {"Ni–Rh": 2.57, "Rh–Rh": 2.59}, "neighbours": {"Ni1": "10 Rh at 2.57 to 2.66 Å and 2 Ni at 2.64 and 2.65 Å [cuboctahedron]", "Ni2 and Ni3": "9 Rh at 2.57 to 2.67 Å and 3 Ni at 2.61 to 2.65 Å [cuboctahedron]", "Rh1, Rh2 and Rh6": "3 Ni at 2.58 to 2.66 Å and 9 Rh at 2.61 to 2.71 Å [cuboctahedron]", "Rh3 and Rh5": "6 Ni at 2.57 to 2.67 Å and 6 Rh at 2.59 to 2.66 Å [cuboctahedron]", "Rh4": "10 Rh at 2.62 to 2.68 Å and 2 Ni at 2.64 and 2.65 Å [cuboctahedron]", "Rh7": "5 Ni at 2.60 to 2.64 Å and 7 Rh at 2.62 to 2.68 Å [cuboctahedron]"}, "lowest_mixture_of_other_formulas": [{"formula": "Rh", "share_of_atoms": 0.625}, {"formula": "Ni4Rh", "space_group": "I4/m", "share_of_atoms": 0.375, "formation_energy_eV_per_atom": -0.002, "structure_is_from": "Alexandria"}], "energy_above_that_mixture_meV_per_atom": 37}, "notes_on_the_results": {"notes": ["The magnetic order is undecided, since the lowest states are too close to rank with confidence."]}, "run_times": {"relaxation_and_ground_state": ["The learned potential PET-OMat, first guess at the structure, which DFT may not use (20 atoms): 12 s on 4 vCPUs (AMD EPYC).", "r²SCAN single point, 56 runs: from 15 s (20 atoms, 200 k-points, light settings) to 9.7 min (40 atoms, 108 k-points, spin-polarised, light settings) on 16 vCPUs, summing to 2.1 h.", "r²SCAN relaxation, 3 runs (spin-polarised): from 1.9 min to 3.7 min (both of those: 20 atoms, 160 k-points, 5 steps) on 16 vCPUs (Intel Xeon), summing to 8.9 min.", "r²SCAN single point, with its SCF unconverged (20 atoms, 200 k-points, spin-polarised, light settings): 15 min on 16 vCPUs (Intel Xeon).", "r²SCAN single point (20 atoms, 200 k-points, spin-polarised, light settings): 12 min on 32 vCPUs (Intel Xeon).", "r²SCAN single point with band energies, 2 runs (40 atoms, 231 k-points, bands at 123 k-points, spin-polarised): 4.8 to 9.4 min each on 16 vCPUs (Intel Xeon).", "Together these used 50 vCPU-hours."]}}